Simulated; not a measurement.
{"formula": "Rb2AgBrCl6", "space_group": "I4/mmm", "property": "Bader charges", "method": {"name": "r²SCAN+rVV10, with Bader's analysis of the density", "program": "our DFT code", "known_error": "In our tests on over 100 crystals, our DFT code's and VASP's mean charges of an element differed by 0.01 e in the median, and by about 0.3 e at most, in perchlorates, where our DFT code's match a calculation with all the electrons."}, "notes": ["Sites are numbered by element in the order of the structure's list, and are given only where an element's atoms differ by 0.05 e or more.", "A Bader charge is not an oxidation state: in a salt it's usually smaller, and in an alloy it also counts how the atoms share the space.", "Our own script averages the atoms' charges, and gives any maximum of the density on a bond between two like atoms of a non-metal or metalloid to those atoms.", "The remaining notes are on the crystal's structure and ground state.", "r²SCAN+rVV10 puts Cu's and Ag's filled d levels too high, so such a compound's gap is typically 1 to 2 eV too narrow, and can close."], "values": {"mean_charges_e": {"Rb": 0.9, "Ag": 0.75, "Br": 0.52, "Cl": -0.51}, "charges_of_unlike_sites_e": {"Cl1": -0.64, "Cl2": -0.45}, "mean_basin_volumes_Å3": {"Rb": 31.2, "Ag": 16.0, "Br": 20.9, "Cl": 31.7}}, "structure": {"cell": {"a": 7.175, "c": 11.239}, "sites": [["Rb", "4d", 0, 0.5, 0.25], ["Ag", "2a", 0, 0, 0], ["Br", "2b", 0, 0, 0.5], ["Cl", "4e", 0, 0, 0.2137], ["Cl", "8h", 0.2572, 0.2572, 0]], "relaxed_in": "r²SCAN+rVV10", "starting_structure": "a calculated one from the Alexandria database"}, "ground_state": {"method": "r²SCAN+rVV10", "program": "our DFT code", "energy_above_hull_meV_per_atom": 74, "magnetic_order": "none"}, "run_times": {"this_property": ["Our DFT code, r²SCAN+rVV10 single point with Bader charges (10 atoms, 128 k-points): 25 s on 4 vCPUs (Intel Xeon)."]}}